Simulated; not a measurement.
{"what": "The passage of one Ir atom through monolayer h-BN with a single B vacancy.", "series": ["Metals through monolayer h-BN with a single B vacancy (the metal changes)", "Ir through monolayer h-BN with a single B vacancy, under biaxial tension (the strain changes)", "Ir through openings in monolayer h-BN (the opening changes)"], "method": "Plane-wave PAW DFT in our DFT code, with a smooth cutoff about 570 eV, Gaussian smearing of 0.01 eV, a dipole correction and a search for lower electronic states at each minimum and top. Structures, and every value that names no other method, are from r²SCAN+rVV10 on Γ alone, at its own lattice constant. The values of HSE06+rVV10, rev-vdW-DF2, RPBE are single points at those structures, and not their own minima or saddles. HSE06's rVV10 has our DFT code's own fitted damping. RPBE has no dispersion. The periodic cell is neutral, with one guest, and the sheet free-standing, with no substrate, metal film or field. Energies are static, with no zero-point or thermal terms, and with collinear spin and no spin–orbit coupling.", "search": "The learned potential PET-MAD-S 1.6 proposed the structures: it dropped the atom on up to ten spots of each face (or of one, where they're alike) and put it at 16 random places in the sheet, all within 2.3 Å of the defect's middle, and relaxed 13 ways through, of which 2 had their minima relaxed in DFT. The minima and tops given here were then relaxed in r²SCAN+rVV10, with every atom free and the cell fixed, the tops by a climbing elastic band. The atom was also dropped into the widest channel in r²SCAN+rVV10 itself. The path is the lowest over all those hops, which may be joined through copies by symmetry. Hops that looked far lower than the highest weren't climbed. No path was tried on which the atom stays behind in place of one of the sheet's, so a lower route may exist.", "lab_check": "The barriers are unchecked, as we found no measured one for a metal's passage through a known opening. Against related measurements, mostly on supported sheets or bulk crystals, r²SCAN+rVV10 missed two of our marks. Taking a top under the free atom's energy plus 0.3 eV as passable, it gave 4 of 5 reported outcomes (3 of them inferred with DFT's help), but not the only one that was blocked, Au at bilayer silica. For K on graphene it gave a binding 46% (0.46 eV) stronger, and a height just over 7% lower, than those on graphite, against marks of 25% and 7%. It met our marks on 6 bond lengths in graphene's holes (1.2% off on average; 4 are EXAFS fits of N-doped carbon powders) and on adatoms' sites and magnetism (5 of 6 right, but not Co's site).", "known_errors": "The search can miss a lower path or minimum. A second one, with other random starts and twice the effort, moved 5 of 58 random cases' barriers by over 0.1 eV: one down by 0.4 eV (53%), and four up by 8 to 14%. Another learned potential led DFT to a barrier over 0.1 eV lower in 2 of 27 (by 4 to 5%), and to such a deeper minimum in 1 of 28 (by 7% of its binding). Cells about twice as large moved 10 barriers by 0.05 eV on average (1.5% of their mean, but 45% of the smallest), and their binding energies by up to 7%, though the cases that depend most on the k-mesh weren't among them. In 4 cases VASP, on the same structures, differed by up to 0.02 eV in the barrier (at most 8%) and up to 0.13 eV in the binding energy (29% of that one).", "definitions": "A minimum counts if the guest has pulled none of the sheet's atoms from its place and lies within 3.1 Å of the defect's axis, or else only where no other was found. A landing is the lowest such one that an atom dropped from that side relaxed into, which can lie within the sheet, or at which the proposed paths stopped at over 0.5 Å from the middle on that side, if the way from there has the same top. A barrier is the path's top over that landing, so it leaves out the energy to get away again afterwards. The binding energy is the free atom's and the empty sheet's, less that of the deepest minimum that counts, which needn't lie on the path. A height is over the sheet's middle plane, as that lies about the atom. The solid metal is fcc Ir.", "empty_sheet": {"cell": "N36B35", "unstrained_lattice_constant_A": 2.499, "faces_are_alike": true, "widest_straight_channel_radius_to_the_nuclei_A": 1.56, "buckling_A": 0.51, "cell_moment_muB": {"r²SCAN+rVV10": 1.0, "HSE06+rVV10": 1.0, "rev-vdW-DF2": 1.0, "RPBE": 1.0}, "highest_filled_and_lowest_empty_level_from_the_upper_vacuum_eV": {"r²SCAN+rVV10": [-6.07, -4.8], "HSE06+rVV10": [-6.62, -4.47]}, "about": "This is the lowest form that was found from starts near the plain cut. One whose atoms have hopped to other sites could be lower.", "largest_move_as_the_opening_relaxed_A": 0.3}, "free_atom_moment_muB": {"r²SCAN+rVV10": 3.0, "HSE06+rVV10": 3.0, "rev-vdW-DF2": 3.0, "RPBE": 3.0}, "outcome": "In r²SCAN+rVV10 the opening holds the atom 8.2 eV more tightly than the perfect sheet does, so getting away costs more than passing.", "energies": {"barrier_from_above_eV": {"r²SCAN+rVV10": 2.18, "HSE06+rVV10": 2.3, "rev-vdW-DF2": 2.12, "RPBE": 2.23}, "binding_energy_eV": {"r²SCAN+rVV10": 9.24, "HSE06+rVV10": 9.48, "rev-vdW-DF2": 9.65, "RPBE": 8.62}, "top_over_the_free_atom_eV": {"r²SCAN+rVV10": -7.06, "HSE06+rVV10": -7.18, "rev-vdW-DF2": -7.52, "RPBE": -6.38}, "deepest_minimum_over_the_solid_metal_eV": {"r²SCAN+rVV10": -1.66}, "top_over_the_solid_metal_eV": {"r²SCAN+rVV10": 0.52}, "deepest_minimum_over_an_adatom_on_the_perfect_sheet_eV": {"r²SCAN+rVV10": -8.18, "HSE06+rVV10": -8.58, "rev-vdW-DF2": -8.65, "RPBE": -8.38}, "top_over_an_adatom_on_the_perfect_sheet_eV": {"r²SCAN+rVV10": -6.0, "HSE06+rVV10": -6.28, "rev-vdW-DF2": -6.53, "RPBE": -6.15}}, "agreement": {"barrier_from_above": "The 4 functionals span 0.18 eV (8% of r²SCAN+rVV10's value), and agree on the sign.", "binding_energy": "The 4 functionals span 1.03 eV (11% of r²SCAN+rVV10's value), and agree on the sign.", "top_over_the_free_atom": "The 4 functionals span 1.14 eV (16% of r²SCAN+rVV10's value), and agree on the sign."}, "rates": {"about": "log₁₀ of the passages a second of an atom at the upper landing, by Arrhenius's law with an assumed, and not calculated, attempt frequency of 10¹³ per second. It leaves out getting away on the far side, and the atom's leaving by easier ways.", "at_100_C": {"r²SCAN+rVV10": -16.4, "HSE06+rVV10": -18.1, "rev-vdW-DF2": -15.6, "RPBE": -17.1, "spread_in_decades": 2.4}, "at_400_C": {"r²SCAN+rVV10": -3.3, "HSE06+rVV10": -4.2, "rev-vdW-DF2": -2.9, "RPBE": -3.7, "spread_in_decades": 1.3}}, "landing_from_above": {"height_A": 1.23, "nearest_neighbours_A": {"N": [1.9, 1.9, 1.9]}, "guest_hirshfeld_moment_muB": 0.0, "guest_bader_charge_e": 0.92, "largest_move_of_a_sheet_atom_A": 0.99, "cell_moment_muB": {"r²SCAN+rVV10": 0.0, "HSE06+rVV10": 0.0, "rev-vdW-DF2": 0.0, "RPBE": 0.0}, "highest_filled_and_lowest_empty_level_from_the_upper_vacuum_eV": {"r²SCAN+rVV10": [-4.97, -2.63], "HSE06+rVV10": [-5.61, -2.25]}}, "top_of_the_path": {"height_A": -0.3, "nearest_neighbours_A": {"N": [1.84, 1.84, 1.84]}, "guest_hirshfeld_moment_muB": 0.0, "guest_bader_charge_e": 0.9, "largest_move_of_a_sheet_atom_A": 1.25, "cell_moment_muB": {"r²SCAN+rVV10": 0.0, "HSE06+rVV10": 0.0, "rev-vdW-DF2": 0.0, "RPBE": 0.0}, "highest_filled_and_lowest_empty_level_from_the_upper_vacuum_eV": {"r²SCAN+rVV10": [-4.48, -2.73], "HSE06+rVV10": [-5.24, -2.35]}, "energy_of_bending_the_sheet_alone_eV": 1.07}, "path": {"about": "From above to below, in r²SCAN+rVV10. Energies count from the landing from above, and the images' include the smearing's entropy.", "steps": [{"minimum_eV": 0.0, "height_A": 1.23, "nearest_neighbours_A": {"N": [1.9, 1.9, 1.9]}}, {"hop": "climbed", "top_eV": 2.18, "images_height_A": [1.23, 1.19, 1.11, 0.96, 0.63, -0.3, -1.23], "images_eV": [0.0, 0.18, 0.51, 0.88, 1.35, 2.18, 0.0], "images_cell_moment_muB": [0, 0, 0, 0, 0, 0, 0]}, {"minimum_eV": 0.0, "height_A": -1.23, "nearest_neighbours_A": {"N": [1.9, 1.9, 1.9]}}], "crosses_this_far_from_the_axis_A": 0.0, "higher_paths_tops_eV": [2.22]}, "structures": {"about": "Cartesian positions in Å, from r²SCAN+rVV10, of the guest and of 24 of the sheet's atoms about its way.", "cell": [[14.996, 0.0, 0.0], [-7.498, 12.987, 0.0], [0.0, 0.0, 14.0]], "empty": ["N 1.34 -0.78 0.00", "B -1.26 2.16 0.10", "N 0.02 1.59 0.26", "N -1.25 3.62 0.09", "B 1.22 -2.18 0.00", "N 2.50 -2.89 0.01", "B 2.50 0.03 0.00", "N 3.75 -0.72 -0.01", "B 1.28 2.18 0.10", "N 2.52 1.46 0.01", "B 0.00 4.34 0.08", "N 1.26 3.63 0.08", "B 3.74 -2.16 0.00", "B 3.76 2.18 0.00", "N -3.76 -0.73 -0.09", "B -3.75 -2.17 -0.08", "N -2.51 -2.91 -0.08", "B -2.50 0.01 -0.10", "N -1.37 -0.81 -0.26", "B -3.75 2.16 0.00", "N -2.50 1.44 0.00", "B 0.00 -4.35 0.00", "B -1.25 -2.20 -0.10", "N -0.01 -2.91 -0.02"], "landing_from_above": ["Ir -0.01 0.00 1.66", "N 1.44 -0.83 0.75", "B -1.27 2.22 0.37", "N 0.00 1.66 0.74", "N -1.26 3.63 0.05", "B 1.29 -2.21 0.39", "N 2.51 -2.90 0.07", "B 2.56 -0.01 0.39", "N 3.77 -0.73 0.07", "B 1.27 2.22 0.38", "N 2.51 1.45 0.34", "B 0.00 4.34 -0.03", "N 1.26 3.63 0.05", "B 3.76 -2.17 -0.01", "B 3.75 2.16 0.10", "N -3.77 -0.72 0.04", "B -3.76 -2.17 -0.04", "N -2.51 -2.90 0.04", "B -2.56 -0.01 0.36", "N -1.44 -0.83 0.73", "B -3.75 2.16 0.09", "N -2.51 1.45 0.33", "B 0.00 -4.33 0.10", "B -1.29 -2.21 0.37", "N 0.00 -2.89 0.34"], "top_of_the_path": ["Ir 0.00 0.00 -0.86", "N 1.59 -0.92 -0.96", "B -1.28 2.29 -0.51", "N 0.00 1.83 -0.97", "N -1.27 3.67 -0.11", "B 1.34 -2.26 -0.51", "N 2.54 -2.93 -0.11", "B 2.62 -0.03 -0.51", "N 3.81 -0.74 -0.11", "B 1.28 2.29 -0.51", "N 2.50 1.44 -0.43", "B 0.00 4.36 0.00", "N 1.27 3.67 -0.11", "B 3.78 -2.18 0.00", "B 3.74 2.16 -0.12", "N -3.81 -0.74 -0.11", "B -3.78 -2.18 0.00", "N -2.54 -2.93 -0.11", "B -2.62 -0.03 -0.51", "N -1.59 -0.92 -0.97", "B -3.74 2.16 -0.13", "N -2.50 1.44 -0.44", "B 0.00 -4.32 -0.12", "B -1.34 -2.26 -0.51", "N 0.00 -2.89 -0.43"]}, "run_times": ["relaxation with r²SCAN+rVV10 in our DFT code (2 atoms): 4 s on 8 vCPUs (AMD EPYC).", "starting structures, relaxed by the learned potential PET-MAD-S 1.6 (71 atoms): 75 s on 4 vCPUs (AMD EPYC).", "r²SCAN+rVV10 relaxations in our DFT code, with searches for lower electronic states, 17 runs (71 to 72 atoms): 71 to 225 s each on 16 vCPUs (AMD EPYC).", "a search for resting places and paths, by the learned potential PET-MAD-S 1.6 (72 atoms): 545 s on 8 vCPUs (Intel Xeon).", "r²SCAN+rVV10 climbing elastic band in our DFT code, with a search for lower electronic states at its top, 2 runs (72 atoms): 341 to 414 s each on 16 vCPUs (AMD EPYC).", "single points in our DFT code, with searches for lower electronic states, by r²SCAN+rVV10, rev-vdW-DF2, RPBE, 4 runs (1 to 72 atoms): 102 to 174 s each on 16 vCPUs (AMD EPYC).", "HSE06+rVV10 single point in our DFT code, started from r²SCAN+rVV10's, with searches for lower electronic states, 4 runs (1 to 72 atoms): 22 to 32 s each on one H200.", "single points in our DFT code, with searches for lower electronic states, by r²SCAN+rVV10 (71 atoms): 56 s on 16 vCPUs (AMD EPYC).", "r²SCAN+rVV10 relaxation of the solid metal in our DFT code (1 atoms): 9 s on 8 vCPUs (AMD EPYC)."]}